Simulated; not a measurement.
{"formula": "Sr2Ni4GaGe3", "space_group": "P-4m2", "property": "electric field gradients and quadrupole couplings", "method": {"name": "r²SCAN", "program": "our DFT code", "known_error": "In our tests on 74 crystals, 83 quadrupole couplings of various elements lay typically 10% from the measured ones, and within 25% four times in five, though small ones can be far off."}, "notes": ["The gradients are for atoms at rest. Vzz is the tensor's principal value of largest size. A coupling is the size of eQVzz/h, for the isotope's tabulated quadrupole moment Q (Stone, IAEA, INDC(NDS)-0833, 2021). A site's number counts its element's sites in the structure's order."], "caution": "Some of these results are doubtful; see the notes after them.", "values": {"sites": {"Sr": {"Vzz_1e21_V_per_m2": 1.26, "asymmetry": 0.28, "isotope": "87Sr", "quadrupole_coupling_size_MHz": 9.26, "highest_NQR_line_MHz": 1.53}, "Ni1": {"Vzz_1e21_V_per_m2": 0.53, "asymmetry": 0.0, "isotope": "61Ni", "quadrupole_coupling_size_MHz": 2.08, "highest_NQR_line_MHz": 1.04}, "Ni2": {"Vzz_1e21_V_per_m2": 0.69, "asymmetry": 0.0, "isotope": "61Ni", "quadrupole_coupling_size_MHz": 2.69, "highest_NQR_line_MHz": 1.34}, "Ni3": {"Vzz_1e21_V_per_m2": 2.41, "asymmetry": 0.22, "isotope": "61Ni", "quadrupole_coupling_size_MHz": 9.43, "highest_NQR_line_MHz": 4.75}, "Ga": {"Vzz_1e21_V_per_m2": -3.69, "asymmetry": 0.0, "Vzz_axis": "along c", "isotope": "69Ga", "quadrupole_coupling_size_MHz": 15.3, "highest_NQR_line_MHz": 7.63}, "Ge1": {"Vzz_1e21_V_per_m2": -7.52, "asymmetry": 0.0, "isotope": "73Ge", "quadrupole_coupling_size_MHz": 35.6, "highest_NQR_line_MHz": 5.94}, "Ge2": {"Vzz_1e21_V_per_m2": 1.11, "asymmetry": 0.16, "isotope": "73Ge", "quadrupole_coupling_size_MHz": 5.27, "highest_NQR_line_MHz": 0.877}}}, "structure": {"cell": {"a": 4.19, "c": 9.841}, "sites": [["Sr", "2g", 0, 0.5, 0.2477], ["Ni", "1a", 0, 0, 0], ["Ni", "1b", 0.5, 0.5, 0], ["Ni", "2g", 0, 0.5, 0.6269], ["Ga", "1c", 0.5, 0.5, 0.5], ["Ge", "1d", 0, 0, 0.5], ["Ge", "2g", 0, 0.5, 0.8809]], "relaxed_in": "r²SCAN", "starting_structure": "a calculated one from the Alexandria database"}, "ground_state": {"method": "r²SCAN", "program": "our DFT code", "energy_above_hull_meV_per_atom": 38, "magnetic_order": "none"}, "notes_on_the_results": {"notes": ["By Löwdin's projections, Ga's p orbital along the axis of Vzz holds 0.84 electrons, and the two across it 0.70 each on average. These counts move charge from anions to cations, so they compare only between sites with like neighbours, and to about 0.03 electron. In our tests an imbalance of under 0.2 electron followed the gradient poorly.", "The gradient at Ni1, Ni2 and Ni3 is less sure than the known error says. In our repeats of gradients over 0.3 × 10²¹ V/m² that passed our other checks, our DFT code's and VASP's sizes differed by over a quarter at 17 of 48 sites of Ni and 12 of 44 of Ir, against 4% of all others.", "At Sr, Ni1, Ni2, Ni3, Ge1 and Ge2, a coarser mesh of k-points may change the gradient by up to a quarter, or by 0.04 × 10²¹ V/m² where it is small."]}, "run_times": {"this_property": ["Our DFT code, r²SCAN single point with electric field gradients, 2 runs (10 atoms): 25 s (1,152 k-points) and 42 s (2,352 k-points) on 16 vCPUs (AMD EPYC).", "Our DFT code, r²SCAN single point (10 atoms, 576 k-points): 65 s on 4 vCPUs (AMD EPYC).", "Together these used 22 vCPU-minutes."]}}